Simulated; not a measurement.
{"formula": "SrAg3Ge", "space_group": "P4/nmm", "property": "relaxed structure and formation energy", "method": {"name": "r²SCAN", "program": "dft", "known_error": "On alloys and other crystals with few anions or none in our tests, it missed measured formation enthalpies by 0.05 eV per atom and volumes by 1.5% on average. Its competing phases and elements may have used any of our builds. Put on one zero, their energies agreed within 0.13 meV per atom in nine of ten, but about one magnetic run in fifty ended in another state."}, "notes": ["A learned potential took the relaxation's first steps, and DFT finished it. No distortion of lower symmetry was looked for, except any that an order of spins or orbitals brings, so the crystal may be unstable against one.", "The hull is built from a list of measured and predicted phases of these elements, in the same method. Most of those were relaxed by a learned potential and then loosely by DFT, which in a few left the potential's cell as it was.", "In our tests the cohesive energies of 22 transition metals missed by 0.4 eV per atom on average, and a compound carries its elements' errors in proportion.", "The states at the Fermi level are averaged over about 0.1 eV.", "A label such as Ag1 counts that element's sites, in the structure's order.", "The formation energy is relative to fcc Sr (ferromagnetic in r²SCAN, unlike the real metal; the moments lower that metal by about 8 meV per Sr atom), fcc Ag and diamond Ge.", "Our list of phases has no other structure of this formula, so none was compared."], "structure": {"origin_choice": 2, "cell": {"a": 6.155, "c": 5.88}, "sites": [["Sr", "2a", 0.75, 0.25, 0], ["Ag", "2c", 0.25, 0.25, 0.1958], ["Ag", "4e", 0, 0, 0.5], ["Ge", "2c", 0.25, 0.25, 0.7533]], "relaxed_in": "r²SCAN", "before_relaxation": {"source": "a guess, made by putting other elements into another crystal's structure, and relaxing or resizing it with learned potentials", "space_group": "P4/nmm", "origin_choice": 2, "cell": {"a": 6.303, "c": 5.652}, "sites": [["Sr", "2a", 0.75, 0.25, 0], ["Ag", "2c", 0.25, 0.25, 0.1906], ["Ag", "4e", 0, 0, 0.5], ["Ge", "2c", 0.25, 0.25, 0.7398]]}}, "values": {"formation_energy_eV_per_atom": -0.26, "energy_above_hull_meV_per_atom": 52, "cohesive_energy_eV_per_atom": 3.12, "band_gap_eV": 0.0, "states_at_fermi_level_per_eV_per_atom": 0.41, "unenhanced_sommerfeld_coefficient_mJ_per_K2_per_mol_of_atoms": 0.95, "density_g_per_cm3": 7.21, "volume_Å3_per_atom": 22.27, "magnetic_order": "none", "dimensions_of_bonding": 3, "is_polar": false, "nearest_neighbours_Å": {"Ag–Ge": 2.6, "Sr–Ag": 3.29}, "neighbours": {"Sr": "12 Ag (4 at 3.29 and 8 at 3.66 Å) and 4 Ge at 3.40 Å", "Ag1": "1 Ge at 2.60 Å, 4 Ag at 2.82 Å and 4 Sr at 3.29 Å [1 more Ge at 3.28 Å]", "Ag2": "2 Ge at 2.64 Å, 6 Ag (2 at 2.82 and 4 at 3.08 Å) and 4 Sr at 3.66 Å", "Ge": "5 Ag (1 at 2.60 and 4 at 2.64 Å) and 4 Sr at 3.40 Å [1 more Ag at 3.28 Å]"}, "lowest_mixture_of_other_formulas": [{"formula": "SrAg5", "space_group": "P6/mmm", "share_of_atoms": 0.4, "formation_energy_eV_per_atom": -0.181, "structure_is_from": "the Materials Project"}, {"formula": "Sr2AgGe3", "space_group": "Fmmm", "share_of_atoms": 0.4, "formation_energy_eV_per_atom": -0.6, "structure_is_from": "OQMD"}, {"formula": "Ag", "share_of_atoms": 0.2}], "energy_above_that_mixture_meV_per_atom": 52}, "notes_on_the_results": {"notes": ["No lower state came from starting with parallel spins."]}, "run_times": {"relaxation_and_ground_state": ["The learned potential PET-MAD, first guess at the structure, which DFT may not use (10 atoms): 10 s on 4 vCPUs (AMD EPYC).", "r²SCAN single point, 5 runs (10 atoms): from 8 s (128 k-points, light settings) to 17 s (384 k-points) on 4 vCPUs (AMD EPYC), summing to 65 s.", "r²SCAN relaxation (10 atoms, 180 k-points, 6 steps): 11 s on 16 vCPUs (AMD EPYC).", "r²SCAN single point with band energies (10 atoms, 200 k-points, bands at 113 k-points): 18 s on 16 vCPUs (AMD EPYC).", "Together these used 13 vCPU-minutes."]}}